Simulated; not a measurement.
{"formula": "Pb0.733La0.267Te", "space_group": "Fm-3m", "property": "random alloy", "of": {"alloy": "Pb1-xLaxTe", "x": 0.267}, "method": {"name": "r²SCAN+rVV10 on a special quasirandom cell of 60 atoms, at 0 K and without the entropy of mixing; the gap is HSE06's without spin–orbit coupling, from that cell's highest filled level to its lowest empty one", "program": "The DFT code, and icet 4.0 for the arrangement", "known_error": "In our tests on 27 semiconductors to which it gave under 1 eV, HSE06 missed the measured gap by 0.2 eV on average."}, "notes": ["The gap is that of one small arrangement, whose outermost levels may lie on a few atoms, so it can differ in a larger cell.", "Pb and La differ by an odd number of valence electrons. The cell has no spin and no defect to compensate that, where a real alloy may trap or compensate its carriers.", "Neither end member was found to have moments, and the cell was calculated without spin.", "Spin–orbit coupling is left out, which may narrow the gap.", "The distances are means over each shared site's 6 nearest atoms in the structure that is given, and leave out any bond that the cell has formed since.", "The formation energy is relative to double hcp La, fcc Pb and trigonal Te."], "caution": "Some of these results are doubtful; see the notes after them.", "values": {"band_gap_eV": 0.21, "mixing_energy_meV_per_atom": 36.2, "interaction_parameter_eV_per_shared_site": 0.37, "formation_energy_eV_per_atom": -0.814, "density_g_per_cm3": 7.47, "volume_Å3_per_atom": 35.2, "volume_above_vegards_law_percent": 3.5, "mean_lengths_of_the_given_structures_bonds_Å": {"Pb–Te": 3.33, "La–Te": 3.26}}, "structure": {"cell": {"a": 6.558}, "sites": [[{"Pb": 0.733, "La": 0.267}, "4a", 0, 0, 0], ["Te", "4b", 0.5, 0.5, 0.5]], "relaxed_in": "r²SCAN+rVV10", "starting_structure": "one between the relaxed PbTe and LaTe, both begun in the structure of PbTe, which is a measured one from the Crystallography Open Database"}, "ground_state": {"method": "r²SCAN+rVV10", "program": "dft", "energy_above_hull_meV_per_atom": 108}, "notes_on_the_results": {"notes": ["The cell didn't keep the structure that is given, since its atoms moved up to 1.1 Å from their sites, so its values are those of a distorted form.", "By a learned potential, LaTe would distort in this structure and gain 3 meV per atom. Its energy and volume leave that out, while the alloy's cell was free to distort, so the mixing energy may be too low, and the departure from Vegard's law may be the distortion's.", "Among measured and predicted phases the hull is of PbTe (Fm-3m), La2Te3 (Pnma) and Pb, and lies 72 meV per atom below the end members in this structure, from which the mixing energy is taken.", "The structure is the supercell's average, in PbTe's symmetry, and the atoms lie up to 1.09 Å from its sites. A learned potential took the relaxation's first steps, and DFT finished it."]}, "run_times": {"this_property": ["r²SCAN+rVV10 single point, 3 runs (2 atoms): from 5 s (5×5×5 k-mesh, spin-polarised) to 10 s (8×8×8 k-mesh) on 4 vCPUs (Intel Xeon), summing to 20 s.", "r²SCAN+rVV10 relaxation (2 atoms, 5×5×5 k-mesh, 5 steps): 11 s on 4 vCPUs (Intel Xeon).", "r²SCAN+rVV10 single point with band energies, 2 runs (2 atoms, 5×5×5 k-mesh): 6 s (bands at 13 k-points) and 7 s (bands at 47 k-points) on 4 vCPUs (Intel Xeon).", "r²SCAN+rVV10+SOC single point with band energies, 2 runs (2 atoms, 5×5×5 k-mesh): 5 s (with a search for the band edges over many further k-points) and 10 s (bands at 9 k-points) on 4 vCPUs (Intel Xeon).", "The learned potential PET-MAD, first guess at the structure, which DFT may not use (2 atoms): 10 s on 4 vCPUs (AMD EPYC).", "r²SCAN+rVV10 single point, 9 runs: from 5 s (2 atoms, 5×5×5 k-mesh, spin-polarised) to 15 s (4 atoms, 512 k-points, spin-polarised, light settings) on 4 vCPUs (Intel Xeon), summing to 74 s.", "r²SCAN+rVV10 single point (60 atoms, 60 k-points): 5.0 min on 16 vCPUs (Intel Xeon).", "r²SCAN+rVV10 relaxation, 6 runs (2 atoms): from 5 s (8×8×8 k-mesh, 2 steps) to 17 s (7×7×7 k-mesh, spin-polarised, 8 steps) on 4 vCPUs (Intel Xeon), summing to 81 s.", "r²SCAN+rVV10 relaxation (60 atoms, 3×3×3 k-mesh, 6 steps): 5.7 min on 16 vCPUs (Intel Xeon).", "r²SCAN+rVV10 single point with band energies (2 atoms, 9×9×9 k-mesh, bands at 132 k-points): 9 s on 4 vCPUs (Intel Xeon).", "r²SCAN+rVV10 single point with band energies, 3 runs (60 atoms, 18 k-points): from 6.9 min (bands at 37 k-points) to 13 min (bands at 44 k-points) on 16 vCPUs (Intel Xeon), summing to 30 min.", "The learned potential PET-MAD, relaxations of the shaken end members, with the choice of their supercell (60 atoms): 46 s on 4 vCPUs (Intel Xeon).", "icet and the learned potential PET-MAD, search for a special quasirandom structure, and its relaxation to start DFT from (60 atoms): 36 s on 4 vCPUs (AMD EPYC).", "r²SCAN+rVV10 relaxation, unconverged, 6 runs (60 atoms, 3×3×3 k-mesh): from 5.6 min to 23 min (both of those: 6 steps) on 16 vCPUs, summing to 88 min.", "HSE06 single point with band energies (60 atoms, 4 k-points, bands at 3 k-points): 5.9 min on 32 vCPUs (Intel Xeon).", "Together these used 38 vCPU-hours.", "Of these, the runs added for a random alloy's supercell (methods run: r²SCAN+rVV10, a learned potential, HSE06) used 38 vCPU-hours.", "A calculation may also rest on runs that weren't added for it.", "Its runs, timed or not, include those on its pure end members."]}}